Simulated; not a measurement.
{"formula": "Ti3Ir2Zn3", "space_group": "P-62m", "property": "electric field gradients and quadrupole couplings", "method": {"name": "r²SCAN", "program": "dft", "known_error": "In our tests on 74 crystals, 83 quadrupole couplings of various elements lay typically 10% from the measured ones, and within 25% four times in five, though small ones can be far off."}, "notes": ["Spin–orbit coupling is left out, which can move the gradients at and beside Ir. In our tests it moved some heavy elements' by next to nothing, and Bi's in Bi₂Se₃ by over half."], "caution": "Some of these results are doubtful; see the notes after them.", "values": {"sites": null}, "structure": {"cell": {"a": 6.997, "c": 2.95}, "sites": [["Ti", "3f", 0.4135, 0, 0], ["Ir", "2d", "1/3", "2/3", 0.5], ["Zn", "3g", 0.7769, 0, 0.5]], "relaxed_in": "r²SCAN", "starting_structure": "a calculated one from the Alexandria database"}, "ground_state": {"method": "r²SCAN", "program": "dft", "energy_above_hull_meV_per_atom": 51, "magnetic_order": "none"}, "notes_on_the_results": {"notes": ["The gradients are for atoms at rest. Vzz is the tensor's principal value of largest size, in 10²¹ V/m², and η its asymmetry. C_Q is the size of eQVzz/h, for ¹⁹¹Ir, which has spin 3/2 and Q = +816 mb (Stone, IAEA, INDC(NDS)-0833, 2021). None is given as a value, since a gradient at Ir didn't settle.", "The gradient at Ir didn't settle, since its Vzz of about +0.22 changes by 0.16 on a coarser mesh of k-points.", "Vzz at other sites: Ti +5.50, Zn −5.07.", "At another element's site that isn't called unsure, a coarser mesh of k-points may change the gradient by up to a quarter, or by 0.04 × 10²¹ V/m² where it is small."]}, "run_times": {"this_property": ["r²SCAN single point with electric field gradients (8 atoms, 4,032 k-points, 800 eV cutoff): 56 s on 16 vCPUs (AMD EPYC).", "r²SCAN single point with electric field gradients (8 atoms, 1,782 k-points, 800 eV cutoff): 2.1 min on 4 vCPUs (AMD EPYC).", "Together these used 24 vCPU-minutes."]}}